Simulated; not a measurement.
{"formula": "SrMoO3", "space_group": "C2/m", "property": "altermagnetism and spin splitting", "method": {"name": "r²SCAN+U (U = 2.7 eV on Mo)", "program": "dft", "known_error": "Its classing of a given order agreed with a second analysis for all 137 antiferromagnets in our tests, so it is as sure as the calculated order and structure."}, "notes": ["The remaining notes are on the crystal's structure and ground state.", "The gap in r²SCAN+U may be too narrow, but a U on Mo or W can also open a gap in a crystal that is really a metal.", "r²SCAN+U can choose the wrong magnetic order, or give one to a crystal that really has none.", "With a U, an order of the d orbitals can distort a crystal far more than it really does."], "caution": "The crystal's structure or ground state is in some doubt; see the notes after the results.", "values": {"is_altermagnet": false, "largest_spin_moment_within_a_sphere_μB": 1.03, "best_other_order_less_best_altermagnet_meV_per_magnetic_atom": -272}, "structure": {"cell": {"a": 7.875, "b": 8.085, "c": 5.596, "beta": 133.93}, "sites": [["Sr", "4i", 0.2489, 0, 0.4987], ["Mo", "4e", 0.25, 0.25, 0], ["O", "4g", 0, 0.2219, 0], ["O", "4h", 0, 0.2145, 0.5], ["O", "4i", 0.3063, 0, 0.0577]], "relaxed_in": "r²SCAN+U (U = 2.7 eV on Mo)", "starting_structure": "a calculated one from the Materials Project"}, "ground_state": {"method": "r²SCAN+U", "program": "dft", "energy_above_hull_meV_per_atom": 9, "magnetic_order": "antiferromagnetic"}, "notes_on_the_results": {"notes": ["In the calculated order, spins are parallel out to 3.94 Å, and opposed in all of the Mo–Mo pairs at 4.04 Å and in all at 5.60 Å. The real crystal's pattern can be another.", "It isn't an altermagnet, since a translation takes one spin's atoms to the other's, which makes the two spins' bands the same at every k-point. Of the orders that were searched, the best altermagnet lies 272 meV per Mo higher. That compares the best order of each sort on the structure and k-points of the search's rougher runs, and so leaves out what each gains by relaxing.", "The remaining notes are on the crystal's structure and ground state.", "The crystal's relaxation began in space group Imma with 10 atoms in the primitive cell, and didn't keep that symmetry.", "The crystal lies 9 meV per atom above another structure of this formula, one from the Materials Project in space group P-1.", "Against the structure on which the magnetic orders were first compared, the lowest one's relaxation strains the crystal by up to 1.3% and shifts atoms by up to 0.08 Å."]}}